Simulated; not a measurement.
{"formula": "Sc2SeS2", "space_group": "Immm", "property": "point defect", "of": {"defect": "interstitial Se"}, "method": {"name": "HSE06 supercell at one k-point, with the atoms held where r²SCAN left them after a search in PBEsol, and corrected for its size", "program": "VASP 6.6.1, with our DFT code for the band gap and the permittivities, and pydefect 0.10.1 for the correction", "known_error": "This sort of defect wasn't checked systematically, but donors' levels deeper than 0.1 eV were 0.3 eV from measured ones on average, and anion vacancies' 0.5 eV."}, "notes": ["Charges from +4 to −2 were calculated, in a supercell of 50 atoms whose images lie 10.9 Å apart. There, at one mean-value k-point, away from Γ, VASP relaxed 35 defect structures with PBEsol, and then, with r²SCAN, the best at each charge that the defect held. A relaxation stops, often at its first step in the second functional, once it is predicted to gain under 4 meV more in the first or 8 meV in the second, and that gain is counted. One that runs out of steps may have up to 50 meV left. The size correction (after Kumagai and Oba) uses a static permittivity of 15 to 22 by axis.", "Each charge's spin was chosen at a k-point that splits degenerate levels, and in PBEsol unless another came close there, so a higher one may be the true one. Only its likeliest places were calculated, so a lower one may have been missed. Only the nearest neighbours are listed, so longer bonds may be left out.", "The remaining notes are on the crystal's structure and ground state.", "The gap in r²SCAN is typically 20 to 30% too narrow, by our tests."], "caution": "Some of these results are doubtful; see the notes after them.", "values": {"host_band_gap_eV": 2.13, "stable_charges": [4, 3, 2, 0, -1], "further_charges_may_be_stable": true, "transition_levels": [{"charges": "+4/+3", "above_valence_band_eV": 0.12, "below_conduction_band_eV": 2.01}, {"charges": "+3/+2", "above_valence_band_eV": 0.24, "below_conduction_band_eV": 1.89}, {"charges": "+2/0", "above_valence_band_eV": 0.28, "below_conduction_band_eV": 1.85}, {"charges": "0/-1", "above_valence_band_eV": 2.06, "below_conduction_band_eV": 0.07}]}, "structure": {"cell": {"a": 3.765, "b": 5.112, "c": 11.86}, "sites": [["Sc", "4i", 0, 0, 0.1631], ["Se", "2b", 0, 0.5, 0.5], ["S", "4j", 0.5, 0, 0.3098]], "relaxed_in": "r²SCAN", "starting_structure": "a calculated one, made by putting other elements into a structure from the Materials Project or the Crystallography Open Database and relaxing it with the learned potential PET-OMat"}, "ground_state": {"method": "r²SCAN", "program": "our DFT code", "energy_above_hull_meV_per_atom": 13, "magnetic_order": "none"}, "notes_on_the_results": {"notes": ["VASP then ran HSE06 on seven of the defect's structures and on the perfect cell, with the atoms held. Those are the states that were stable in r²SCAN or might become so, and the hybrid hasn't tested any other charge. The valence-band top is the perfect cell's highest level, moved by r²SCAN's step from its k-point to the true top, and the gap of 2.1 eV is HSE06's by our DFT code.", "As the Fermi level rises through the gap, the defect's charge goes from +4 to +3, then +2, then 0, then −1. (+4/+3) lies 0.12 eV above the valence-band top and 2.01 eV below the conduction-band bottom. (+3/+2) lies 0.24 eV above the valence-band top and 1.89 eV below the conduction-band bottom. (+2/0) lies 0.28 eV above the valence-band top and 1.85 eV below the conduction-band bottom. It takes more than one electron at once (negative U), and there the charge +1 lies 0.20 eV higher. (0/−1) lies 2.06 eV above the valence-band top and 0.07 eV below the conduction-band bottom.", "Counting from the valence-band top, the study from r²SCAN's energies, in the same gap, has (+4/+3) at 0.06 eV; (+3/0) at 0.22 eV; (0/−1) at 1.92 eV; (−1/−2) at 2.04 eV.", "At a charge of −1, with one unpaired electron and 74% of the atoms' spin on two Se, it has 1 Se at 2.67 Å, 4 Sc at 2.83 to 2.86 Å and 3 S at 3.25 Å, and one Se atom has moved 1.3 Å away from it. At a charge of 0, it has 1 Se at 2.35 Å and 2 Sc at 2.86 Å, and one Se atom has moved 1.2 Å away from it. At a charge of +2, it has 1 S at 2.26 Å and 2 Se at 2.61 to 2.71 Å. At a charge of +3, with one unpaired electron and 57% of the atoms' spin on one Se, it has 1 S at 2.25 Å and 2 Se at 2.61 to 2.65 Å. At a charge of +4, it has 2 S at 2.32 Å and 2 Se at 2.66 Å.", "That near the valence-band top, and at so high a charge, (+4/+3), (+3/+2) and (+2/0) may not lie in the gap at all, given the error of the correction for the cell's size. The search stops at a charge of +4, though the defect has more electrons to lose. So a level may be missing where the Fermi level is low. Not every starting structure settled in the search for a distortion that traps a hole at a charge of −2, so a lower state at a charge of −1 may have been missed.", "The charge +3 is stable by only 0.06 eV, which is within this method's error, so it may not be stable at all. The level (0/−1) lies so near the conduction-band bottom that the charge −1 may not be stable."]}, "run_times": {"this_property": ["Our DFT code, r²SCAN single point (5 atoms, 72 k-points): 5 s on 4 vCPUs (AMD EPYC).", "Our DFT code, HSE06 single point with band energies (5 atoms, 72 k-points, bands at 3 k-points): 80 s on 16 vCPUs (AMD EPYC).", "Our DFT code, r²SCAN single point with band energies (5 atoms, 243 k-points, bands at 4 k-points): 9 s on 4 vCPUs (AMD EPYC).", "Our DFT code, r²SCAN DFPT Γ-point phonons, permittivity and Born charges with their ground state (5 atoms, 144 k-points, further k-points of its own for the field's response): 17 s on 16 vCPUs (AMD EPYC).", "pydefect, finite-size charge corrections, 50 runs: 1 to 4 s each on 4 vCPUs, summing to 2.2 min.", "Its runs, timed or not, include those on the perfect crystal, and the semilocal search for the defect's structures."]}}